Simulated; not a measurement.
{"formula": "AmS", "space_group": "Fm-3m", "property": "magnetic ground state among collinear orders", "method": {"name": "r²SCAN", "program": "dft", "known_error": "On compounds of Ce, Yb and the actinides in our tests, it told rightly whether a magnet has a net moment or is an antiferromagnet in 29 of 41, and gave moments to 30 of 43 that have no magnetic order."}, "notes": ["The moments are spins alone, and a site's is that within a sphere whose radius is about 0.4 of its atom's shortest bond.", "The values with spin–orbit coupling rest on a further run, with no atom moved and the spins started along c. All the others leave it out.", "The polarisation is averaged over about 0.1 eV.", "Nearly all the compounds of Am from which the hull is built are copies of like elements' compounds, so a missing competing phase is likelier than usual.", "A partly filled 5f shell has several states in r²SCAN, and a calculation can end in one that is up to 0.1 eV per atom above the lowest, with another gap and another ranking of the magnetic orders. In our tests, r²SCAN's volumes for metals with moments on americium ran from 4 to 15% too large. In our tests against measurement, r²SCAN bound trivalent americium too weakly, by about 0.8 eV for each Am atom, and tetravalent by 0.4. So it can make americium divalent where it really isn't.", "The moments on americium are the spins alone, without the orbital moment. In trivalent americium, the usual kind, the orbital moment cancels the spin, so americium may really have no moment.", "The fillings of the 5f orbitals in these states weren't compared, so some of the difference between them may not be a coupling of the spins.", "DFT can miss strong correlation in the 5f bands of americium, so the real states at the Fermi level may be quite different.", "r²SCAN can give a metal moments that are too large, or that the real one lacks, and can choose the wrong order."], "caution": "Some of these results are doubtful; see the notes after them.", "values": {"magnetic_order": "ferromagnetic", "kind_of_order_is_decided_in_this_method": true, "net_moment_μB_per_formula_unit": 6.95, "magnetisation_T": 1.67, "site_moments_μB": {"Am": 6.38, "S": -0.07}, "spin_polarisation_at_fermi_level_percent": 62, "with_spin_orbit": {"sizes_of_spin_moments_μB": {"Am": 6.17}, "net_spin_moment_μB_per_formula_unit": 6.76}, "without_it_on_the_same_k_points": {"sizes_of_spin_moments_μB": {"Am": 6.38}, "net_spin_moment_μB_per_formula_unit": 6.94}, "list_of_orders": [{"order": "parallel spins", "energy_meV_per_magnetic_atom": 0}, {"order": "spins opposed in 1/3 of the Am–Am pairs at 4.09 Å and 1/3 at 5.79 Å", "energy_meV_per_magnetic_atom": 24}, {"order": "spins opposed in 2/3 of the Am–Am pairs at 4.09 Å and none at 5.79 Å", "energy_meV_per_magnetic_atom": 46}, {"order": "spins opposed in half of the Am–Am pairs at 4.09 Å and all at 5.79 Å", "energy_meV_per_magnetic_atom": 68}]}, "structure": {"cell": {"a": 5.788}, "sites": [["Am", "4a", 0, 0, 0], ["S", "4b", 0.5, 0.5, 0.5]], "relaxed_in": "r²SCAN", "starting_structure": "a guess, made by putting other elements into another crystal's structure, with its cell estimated from like compounds, by learned potentials and a fit to DFT's volumes"}, "ground_state": {"method": "r²SCAN", "program": "dft", "energy_above_hull_meV_per_atom": 0}, "notes_on_the_results": {"notes": ["By their coarse meshes of k-points, the list's energies can be several meV off.", "The pairs that S bridges at over 140° are Am–S–Am at 5.79 Å (180°).", "This is the lowest state found from five collinear starts. The list's distances and energies, per Am, are from rougher runs with fewer k-points, on the structure relaxed from parallel spins. With the two compared states relaxed and with the full k-points, the best other state of short period (spins opposed in 2/3 of the pairs at 4.09 Å and none at 5.79 Å) lies 44 meV per Am higher. An order that turns over less often, as with two layers up and two down, or unevenly, as with one spin in four, lies closer to parallel spins, at +23 meV per Am with the full k-points, but isn't counted as the best other state. The list leaves out further states, from +71 up.", "Spin–orbit coupling takes the ground state's density of states at the Fermi level from 0.33 to 0.42 per eV per atom."]}}